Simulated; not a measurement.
{"formula": "Y8PtGe3Te4", "space_group": "R-3m", "property": "orbital make-up of the electronic states", "method": {"name": "r²SCAN+rVV10, with Löwdin's projections of the states", "program": "our DFT code", "known_error": "In our tests on 61 crystals, our DFT code and VASP agreed within 0.05 eV on a centre and 1 point on a share nine times in ten, but another choice of orbitals often changes a share by 10 to 60% of itself, and typically moves a centre by 0.1 eV, or by 0.3 for an early metal's d and 0.7 for a metal's p."}, "notes": ["Our DFT code projects the states on free atoms' orbitals, made orthogonal by Löwdin's method, and our own script averages over energy, so counts and shares are approximate.", "A shell's centre is the mean energy of the middle 80% of its filled states, over all its element's atoms, and its marks are the means around their 10% and 90% points. Its count includes its share of the bonds, so a formally empty shell has one too.", "Energies are from the Fermi level, and states are counted down to −12 eV, or −17 for Y 4d, Ge 4s, Ge 4p, Te 5s and Te 5p. A shell may have gaps between its marks, so its centre is a mean and needn't be a level. Weight in a distant band can pull a mark far out, and the centre too.", "Densities of states are of both spins, and are converged to about 5%, except beside narrow peaks and in dips. Those at the Fermi level are averaged over about 0.1 eV, so beside a steep edge they take in its tail.", "The rest of the states lies in shells that aren't named, such as most elements' outer s, or in no orbital, as between the atoms. Most metals' empty p shells aren't projected on, so their neighbours' counts and shares take in part of that weight.", "The d shell of Y is wide enough to take in part of the neighbours' states, so its weight in the filled states and at the Fermi level can be too high.", "These states are calculated without spin–orbit coupling, which would split Pt 5d and Te 5p."], "structure": {"cell": {"a": 8.418, "c": 21.272}, "sites": [["Y", "6c", 0, 0, 0.2599], ["Y", "18h", 0.1668, 0.8332, 0.5939], ["Pt", "3a", 0, 0, 0], ["Ge", "9e", 0.5, 0, 0], ["Te", "3b", 0, 0, 0.5], ["Te", "9d", 0.5, 0, 0.5]], "relaxed_in": "r²SCAN+rVV10", "starting_structure": "a calculated one from the Alexandria database"}, "values": {"filled_shells": {"Y 4d": {"electrons_per_atom": 2.0, "centre_eV": -2.75, "lower_mark_eV": null, "upper_mark_eV": -0.6}, "Pt 5d": {"electrons_per_atom": 9.1, "centre_eV": -3.65, "lower_mark_eV": -4.1, "upper_mark_eV": -3.0}, "Ge 4s": {"electrons_per_atom": 1.4, "centre_eV": -8.15, "lower_mark_eV": -8.5, "upper_mark_eV": -7.1}, "Ge 4p": {"electrons_per_atom": 3.3, "centre_eV": -1.67, "lower_mark_eV": -3.2, "upper_mark_eV": -1.0}, "Te 5s": {"electrons_per_atom": 1.7, "centre_eV": -12.08, "lower_mark_eV": -12.4, "upper_mark_eV": -11.4}, "Te 5p": {"electrons_per_atom": 4.6, "centre_eV": -3.71, "lower_mark_eV": -4.9, "upper_mark_eV": -2.3}}, "states_at_the_fermi_level_per_eV_per_atom": 0.37, "mean_states_per_eV_per_atom_in_ranges_from_the_fermi_level": {"−1.5 to 0 eV": 0.44, "−0.3 to 0 eV": 0.38, "0 to 0.3 eV": 0.55, "0 to 1.5 eV": 0.43}, "shares_at_the_fermi_level_percent": {"Y 4d": 75, "Ge 4p": 5, "Te 5p": 4, "Pt 5d": 3, "the rest": 12}, "states_at_the_fermi_level_per_eV_per_atom_of_its_element": {"Y 4d": 0.56, "Pt 5d": 0.16, "Ge 4s": 0.004, "Ge 4p": 0.1, "Te 5s": 0.006, "Te 5p": 0.058}}, "ground_state": {"method": "r²SCAN+rVV10", "program": "our DFT code", "energy_above_hull_meV_per_atom": 53, "magnetic_order": "none"}, "notes_on_the_results": {"notes": ["Part of Y 4d lies far down, among the s bands, which pull its lower mark down to −7.5 eV, so that isn't given as a value.", "Within 1.5 eV of the Fermi level the density of states, per eV and atom and averaged over about 0.1 eV, is highest (0.98) at −1.35 eV. It stays above half of that from −2.18 to −0.93 eV, which reaches beyond those 1.5 eV. Within 1.5 eV of the Fermi level it is lowest (0.050) at −0.50 eV.", "The remaining notes are on the crystal's structure and ground state.", "Spin–orbit coupling takes the ground state's density of states at the Fermi level from 0.37 to 0.23 per eV per atom."]}, "run_times": {"this_property": ["Our DFT code, r²SCAN+rVV10 single point with density of states (16 atoms, 5×5×5 k-mesh, 10×10×10 k-mesh for the density of states): 61 s on 16 vCPUs (Intel Xeon)."]}}